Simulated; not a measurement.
{"formula": "YPd4Zn8", "space_group": "I4/mmm", "property": "plasma frequency and Fermi velocity", "method": {"name": "r²SCAN", "program": "The DFT code and BoltzTraP2 26.3.1", "known_error": "In our tests on 28 metals, its plasma frequencies missed the measured ones by 13% in the median and were mostly too high, most of all in the magnets Fe and FeSn, at 1.7 and 2.6 times the measured."}, "notes": ["BoltzTraP2 interpolated the bands from 1765 irreducible k-points. The sums over the Fermi surface are at 300 K, without spin–orbit coupling. The plasma frequency is Drude's, unscreened. All electrons are taken to have one mean free path λ, which isn't calculated. Correlations that make electrons heavier are left out."], "structure": {"cell": {"a": 8.675, "c": 5.417}, "sites": [["Y", "2a", 0, 0, 0], ["Pd", "8f", 0.25, 0.25, 0.25], ["Zn", "8i", 0.3484, 0, 0], ["Zn", "8j", 0.2822, 0.5, 0]], "relaxed_in": "r²SCAN", "starting_structure": "a calculated one from the Alexandria database"}, "values": {"plasma_frequency_eV": 5.48, "rms_fermi_velocity_1e5_m_per_s": 6.55, "resistivity_times_mean_free_path_1e-16_ohm_m2": 11.5, "lowest_plasma_frequency_eV": 4.12, "highest_plasma_frequency_eV": 6.04, "resistivity_times_mean_free_path_along_best_axis_1e-16_ohm_m2": 9.76, "resistivity_times_mean_free_path_along_worst_axis_1e-16_ohm_m2": 17.7}, "ground_state": {"method": "r²SCAN", "program": "dft", "energy_above_hull_meV_per_atom": 59, "magnetic_order": "none"}, "notes_on_the_results": {"notes": ["The plasma frequency is 6.04 eV in the ab plane and 4.12 along c, with a root mean square of 5.48. On their own k-mesh, these sums have 0.42 states per eV and atom at the Fermi level.", "The resistivity times λ is 9.76 × 10⁻¹⁶ Ω m² in the ab plane and 17.7 along c, with a harmonic mean of 11.5."]}, "run_times": {"this_property": ["r²SCAN single point with band energies (13 atoms, 256 k-points, bands at 46 k-points): 23 s on 4 vCPUs (Intel Xeon).", "r²SCAN single point with band energies, 9 runs (13 atoms, 256 k-points): from 8 s (bands at 120 k-points) to 63 s (bands at 714 k-points) on 16 vCPUs, summing to 3.6 min.", "BoltzTraP2, band interpolation and Boltzmann transport, 5 runs (13 atoms, 6 bands): from 7 s (46 irreducible k-points) to 40 s (1,765 irreducible k-points) on 4 vCPUs (AMD EPYC), summing to 79 s.", "Together these used 65 vCPU-minutes."]}}